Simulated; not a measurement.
{"formula": "Nb2IrS6", "space_group": "C2/m", "property": "one free layer's structure and bands, and the energy to peel it off the crystal", "method": {"name": "r²SCAN+rVV10", "program": "dft", "known_error": "In our tests its exfoliation energies lay within the wide scatter of measurements for three crystals and 35% under the one measurement for a fourth, and of gapless layers only graphene has been compared, whose work function it put 0.3 eV too low."}, "notes": ["The layer's values leave out spin–orbit coupling.", "The shortest contact between the crystal's layers is S–S.", "The layer was relaxed with about 14 Å of vacuum between its images, keeping its symmetry, and wasn't tested for distortions or unstable vibrations. Its cell is converged to about 0.3% by its stress, with any steps made between relaxations in fixed cells.", "The space group and the ground state are the bulk crystal's, as are the sizes of the errors in the later notes, though their warnings about the method hold for the layer too."], "values": {"exfoliation_energy_meV_per_Å2": 21.4, "exfoliation_energy_meV_per_atom": 69, "layer_band_gap_eV": 0.0, "layer_states_at_fermi_level_per_eV_per_atom": 0.16, "layer_work_function_eV": 5.1, "layer_magnetic_order": "none", "layer_thickness_between_outermost_nuclei_Å": 3.18, "layer_strain_when_freed_percent": 0.0, "layer_spacing_in_the_crystal_Å": 6.05, "shortest_contact_between_layers_Å": 3.53}, "structure": {"free_layer": {"layer_group_in_its_standard_setting": "c2/m11", "cell": {"a": 3.412, "b": 8.703, "gamma": 101.3}, "columns": ["element", "x", "y", "height_Å"], "atoms": [["Ir", 0.0, 0.0, 0.0], ["Nb", 0.3473, 0.6946, -0.002], ["Nb", 0.6527, 0.3054, 0.002], ["S", 0.1077, 0.2154, -1.59], ["S", 0.4543, 0.9085, -1.507], ["S", 0.7798, 0.5596, -1.394], ["S", 0.2202, 0.4404, 1.394], ["S", 0.5457, 0.0915, 1.507], ["S", 0.8923, 0.7846, 1.59]], "relaxed_in": "r²SCAN+rVV10"}, "bulk_crystal": {"cell": {"a": 12.264, "b": 3.412, "c": 9.659, "beta": 119.34}, "sites": [["Ir", "2a", 0, 0, 0], ["Nb", "4i", 0.3468, 0, 0.6946], ["S", "4i", -0.0076, 0, 0.2467], ["S", "4i", 0.3225, 0, 0.4139], ["S", "4i", 0.3446, 0, 0.9382]], "relaxed_in": "r²SCAN+rVV10", "starting_structure": "a calculated one from the Alexandria database"}}, "ground_state": {"method": "r²SCAN+rVV10", "program": "dft", "energy_above_hull_meV_per_atom": 71, "magnetic_order": "none"}, "run_times": {"this_property": ["r²SCAN+rVV10 single point, 11 runs (9 atoms): from 10 s (112 k-points, cell with vacuum) to 33 s (1,232 k-points) on 16 vCPUs (AMD EPYC), summing to 4.3 min.", "r²SCAN+rVV10 relaxation in a fixed cell, 3 runs (9 atoms, 112 k-points, cell with vacuum): from 15 s (4 steps) to 21 s (5 steps) on 16 vCPUs (AMD EPYC), summing to 55 s.", "r²SCAN+rVV10 single point with band energies (9 atoms, 112 k-points, bands at 157 k-points, cell with vacuum): 17 s on 16 vCPUs (AMD EPYC).", "Together these used 89 vCPU-minutes."]}}